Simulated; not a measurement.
{"series": "Responses to fields and strains: Hf0.5Zr0.5O2 with 2n Eu on cation sites and n anion vacancies, in a cell of 32 formula units, stress-free", "what_changes": "the number n", "about": "These values are gathered from the members' own records, and the series may have further members that aren't given here. A pair of members is compared in the methods that have both. The methods disagree on it if two put it in opposite orders, each by more than any stated margin, and it's otherwise too close to tell if one is within that margin. Signs are counted likewise. A percentage is null where the mean size is within the margin. Agreement between methods doesn't show that they're right.", "quantities": [{"quantity": "the polar phase's mean static permittivity", "methods_and_checks": ["DFT, for one domain at 0 K, from structures that the learned potential PET-MAD proposed. Each functional has its own relaxations. Against measurements, the static permittivity of stress-free cells in r²SCAN+rVV10 had errors of −31 to +145% (8 values) in HfO2 and its alloys and −11 to +27% (6 values) in ZrO2 and its alloys."], "members": [{"member": "n = 0 (Hf16Zr16O64)", "r²SCAN+rVV10": 22.9, "r²SCAN": 23.6, "PBEsol": 24.2, "LDA": 22.7, "HSE06": 22.7}, {"member": "n = 1 (Hf15Zr15Eu2O63)", "r²SCAN+rVV10": 23.2, "r²SCAN": 23.9, "PBEsol": 24.5, "LDA": 23.1, "HSE06": 23.1}, {"member": "n = 2 (Hf14Zr14Eu4O62)", "r²SCAN+rVV10": 24.3, "r²SCAN": 24.9, "PBEsol": 25.9, "LDA": 24.7, "HSE06": 24.3}, {"member": "n = 3 (Hf13Zr13Eu6O61)", "note": "In every method the polar cell lies 31 to 33% of the way from the pure phase to the antipolar phase, so its piezoelectric constants can be far from an undistorted one's. Of two searches for the stress-free polar phase, before any neutral vacancy was added, the less distorted cell was kept, which lay 33% of the way to another phase or variant. The other, at 38%, was 25 meV per formula unit lower in r²SCAN+rVV10.", "r²SCAN+rVV10": 26.2, "r²SCAN": 25.7, "PBEsol": 27.0, "HSE06": 24.6}], "agreement": {"margin": 0.2, "all methods": {"on_each_member's_sign": {"agree": 4, "disagree": 0}, "on_each_pair's_order": {"agree": 6, "disagree": 0}}, "r²SCAN against r²SCAN+rVV10": {"on_each_member's_sign": {"agree": 4, "disagree": 0}, "on_each_pair's_order": {"agree": 6, "disagree": 0}, "mean_difference": 0.375, "mean_absolute_difference_as_percent_of_the_mean_size": 2.6, "mean_absolute_difference_in_changes_between_members_as_percent_of_their_mean_size": 33.6}, "PBEsol against r²SCAN+rVV10": {"on_each_member's_sign": {"agree": 4, "disagree": 0}, "on_each_pair's_order": {"agree": 6, "disagree": 0}, "mean_difference": 1.25, "mean_absolute_difference_as_percent_of_the_mean_size": 5.2, "mean_absolute_difference_in_changes_between_members_as_percent_of_their_mean_size": 21.8}, "HSE06 against r²SCAN+rVV10": {"on_each_member's_sign": {"agree": 4, "disagree": 0}, "on_each_pair's_order": {"agree": 6, "disagree": 0}, "mean_difference": -0.475, "mean_absolute_difference_as_percent_of_the_mean_size": 2.0, "mean_absolute_difference_in_changes_between_members_as_percent_of_their_mean_size": 44.5}, "LDA against r²SCAN+rVV10": {"on_each_member's_sign": {"agree": 3, "disagree": 0}, "on_each_pair's_order": {"agree": 3, "disagree": 0}, "mean_difference": 0.0333, "mean_absolute_difference_as_percent_of_the_mean_size": 1.0, "mean_absolute_difference_in_changes_between_members_as_percent_of_their_mean_size": 42.9}}}, {"quantity": "the polar phase's e33, in C/m²", "methods_and_checks": ["DFT, for one domain at 0 K, from structures that the learned potential PET-MAD proposed. Each functional has its own relaxations. Signs are for an axis along the polarisation, as counted from the fluorite structure. This quantity wasn't checked against measurements in HfO2 or ZrO2."], "members": [{"member": "n = 0 (Hf16Zr16O64)", "r²SCAN+rVV10": -1.52, "r²SCAN": -1.37, "PBEsol": -1.44, "LDA": -1.61, "HSE06": -1.35}, {"member": "n = 1 (Hf15Zr15Eu2O63)", "r²SCAN+rVV10": -1.55, "r²SCAN": -1.37, "PBEsol": -1.43, "LDA": -1.64, "HSE06": -1.3}, {"member": "n = 2 (Hf14Zr14Eu4O62)", "r²SCAN": -0.71, "PBEsol": -0.75, "LDA": -0.98, "HSE06": -0.63}, {"member": "n = 3 (Hf13Zr13Eu6O61)", "note": "In every method the polar cell lies 31 to 33% of the way from the pure phase to the antipolar phase, so its piezoelectric constants can be far from an undistorted one's. Of two searches for the stress-free polar phase, before any neutral vacancy was added, the less distorted cell was kept, which lay 33% of the way to another phase or variant. The other, at 38%, was 25 meV per formula unit lower in r²SCAN+rVV10.", "r²SCAN": -0.53, "PBEsol": -0.48, "HSE06": -0.46}]}, {"quantity": "the polar phase's d33 with its plane clamped, in pm/V", "methods_and_checks": ["DFT, for one domain at 0 K, from structures that the learned potential PET-MAD proposed. Each functional has its own relaxations. Signs are for an axis along the polarisation, as counted from the fluorite structure. This quantity wasn't checked against measurements in HfO2 or ZrO2."], "members": [{"member": "n = 0 (Hf16Zr16O64)", "r²SCAN+rVV10": -3.88, "r²SCAN": -3.48, "PBEsol": -3.82, "LDA": -4.16, "HSE06": -3.32}, {"member": "n = 1 (Hf15Zr15Eu2O63)", "r²SCAN+rVV10": -4.29, "r²SCAN": -3.72, "PBEsol": -4.05, "LDA": -4.5, "HSE06": -3.4}, {"member": "n = 2 (Hf14Zr14Eu4O62)", "r²SCAN": -1.73, "PBEsol": -1.89, "LDA": -2.49, "HSE06": -1.47}, {"member": "n = 3 (Hf13Zr13Eu6O61)", "note": "In every method the polar cell lies 31 to 33% of the way from the pure phase to the antipolar phase, so its piezoelectric constants can be far from an undistorted one's. Of two searches for the stress-free polar phase, before any neutral vacancy was added, the less distorted cell was kept, which lay 33% of the way to another phase or variant. The other, at 38%, was 25 meV per formula unit lower in r²SCAN+rVV10.", "r²SCAN": -1.41, "PBEsol": -1.26, "HSE06": -1.18}]}, {"quantity": "the tetragonal phase's mean static permittivity", "methods_and_checks": ["DFT, for one domain at 0 K, from structures that the learned potential PET-MAD proposed. Each functional has its own relaxations. Against measurements, the static permittivity of stress-free cells in r²SCAN+rVV10 had errors of −31 to +145% (8 values) in HfO2 and its alloys and −11 to +27% (6 values) in ZrO2 and its alloys."], "members": [{"member": "n = 0 (Hf16Zr16O64)", "r²SCAN+rVV10": 60.2, "r²SCAN": 77.3, "PBEsol": 63.4, "LDA": 46.2, "HSE06": 62.9}, {"member": "n = 1 (Hf15Zr15Eu2O63)", "note": "In r²SCAN and HSE06 the tetragonal cell has distorted with the cell's own period, and only 50% of the Hf and Zr that could have eight bonds keep them. That can halve its permittivity. The other methods are in a less distorted form.", "r²SCAN+rVV10": 41.9, "r²SCAN": 40.5, "PBEsol": 45.2, "LDA": 59.0, "HSE06": 37.0}, {"member": "n = 2 (Hf14Zr14Eu4O62)", "note": "In r²SCAN+rVV10 it's nearer to the cubic phase than to the tetragonal one. In every method the tetragonal cell has distorted with the cell's own period, and only 62% of the Hf and Zr that could have eight bonds keep them. That can halve its permittivity.", "r²SCAN+rVV10": 30.3, "r²SCAN": 33.4, "PBEsol": 32.6, "LDA": 28.6, "HSE06": 30.2}, {"member": "n = 3 (Hf13Zr13Eu6O61)", "note": "In r²SCAN+rVV10 it's nearer to the cubic phase than to the tetragonal one. In every method the tetragonal cell has distorted with the cell's own period, and only 37 to 62% of the Hf and Zr that could have eight bonds keep them. That can halve its permittivity.", "r²SCAN+rVV10": 30.6, "r²SCAN": 32.6, "PBEsol": 31.2, "LDA": 29.8, "HSE06": 30.0}], "agreement": {"margin": 0.5, "all methods": {"on_each_member's_sign": {"agree": 4, "disagree": 0}, "on_each_pair's_order": {"agree": 4, "disagree": 2}}, "r²SCAN against r²SCAN+rVV10": {"on_each_member's_sign": {"agree": 4, "disagree": 0}, "on_each_pair's_order": {"agree": 5, "disagree": 0, "too_close_to_tell": 1}, "mean_difference": 5.2, "mean_absolute_difference_as_percent_of_the_mean_size": 14.5, "mean_absolute_difference_in_changes_between_members_as_percent_of_their_mean_size": 56.0}, "PBEsol against r²SCAN+rVV10": {"on_each_member's_sign": {"agree": 4, "disagree": 0}, "on_each_pair's_order": {"agree": 5, "disagree": 0, "too_close_to_tell": 1}, "mean_difference": 2.35, "mean_absolute_difference_as_percent_of_the_mean_size": 5.8, "mean_absolute_difference_in_changes_between_members_as_percent_of_their_mean_size": 8.9}, "LDA against r²SCAN+rVV10": {"on_each_member's_sign": {"agree": 4, "disagree": 0}, "on_each_pair's_order": {"agree": 4, "disagree": 1, "too_close_to_tell": 1}, "mean_difference": 0.15, "mean_absolute_difference_as_percent_of_the_mean_size": 20.6, "mean_absolute_difference_in_changes_between_members_as_percent_of_their_mean_size": 93.3}, "HSE06 against r²SCAN+rVV10": {"on_each_member's_sign": {"agree": 4, "disagree": 0}, "on_each_pair's_order": {"agree": 5, "disagree": 0, "too_close_to_tell": 1}, "mean_difference": -0.725, "mean_absolute_difference_as_percent_of_the_mean_size": 5.1, "mean_absolute_difference_in_changes_between_members_as_percent_of_their_mean_size": 23.1}}}, {"quantity": "the monoclinic phase's mean static permittivity", "methods_and_checks": ["DFT, for one domain at 0 K, from structures that the learned potential PET-MAD proposed. Each functional has its own relaxations. Against measurements, the static permittivity of stress-free cells in r²SCAN+rVV10 had errors of −31 to +145% (8 values) in HfO2 and its alloys and −11 to +27% (6 values) in ZrO2 and its alloys."], "members": [{"member": "n = 0 (Hf16Zr16O64)", "r²SCAN+rVV10": 18.5, "r²SCAN": 18.8, "PBEsol": 19.4, "LDA": 18.5, "HSE06": 18.1}, {"member": "n = 1 (Hf15Zr15Eu2O63)", "r²SCAN+rVV10": 18.4, "r²SCAN": 18.8, "PBEsol": 19.3, "LDA": 18.3, "HSE06": 18.1}, {"member": "n = 2 (Hf14Zr14Eu4O62)", "r²SCAN+rVV10": 18.5, "r²SCAN": 19.0, "PBEsol": 19.4, "LDA": 18.4, "HSE06": 18.3}, {"member": "n = 3 (Hf13Zr13Eu6O61)", "r²SCAN+rVV10": 18.1, "r²SCAN": 18.6, "PBEsol": 19.0, "LDA": 18.0, "HSE06": 18.0}], "agreement": {"margin": 0.2, "all methods": {"on_each_member's_sign": {"agree": 4, "disagree": 0}, "on_each_pair's_order": {"agree": 1, "disagree": 0, "too_close_to_tell": 5}}, "r²SCAN against r²SCAN+rVV10": {"on_each_member's_sign": {"agree": 4, "disagree": 0}, "on_each_pair's_order": {"agree": 1, "disagree": 0, "too_close_to_tell": 5}, "mean_difference": 0.425, "mean_absolute_difference_as_percent_of_the_mean_size": 2.3, "mean_absolute_difference_in_changes_between_members_as_percent_of_their_mean_size": 53.8}, "PBEsol against r²SCAN+rVV10": {"on_each_member's_sign": {"agree": 4, "disagree": 0}, "on_each_pair's_order": {"agree": 3, "disagree": 0, "too_close_to_tell": 3}, "mean_difference": 0.9, "mean_absolute_difference_as_percent_of_the_mean_size": 4.9, "mean_absolute_difference_in_changes_between_members_as_percent_of_their_mean_size": 0.0}, "LDA against r²SCAN+rVV10": {"on_each_member's_sign": {"agree": 4, "disagree": 0}, "on_each_pair's_order": {"agree": 3, "disagree": 0, "too_close_to_tell": 3}, "mean_difference": -0.075, "mean_absolute_difference_as_percent_of_the_mean_size": 0.4, "mean_absolute_difference_in_changes_between_members_as_percent_of_their_mean_size": 23.1}, "HSE06 against r²SCAN+rVV10": {"on_each_member's_sign": {"agree": 4, "disagree": 0}, "on_each_pair's_order": {"agree": 1, "disagree": 0, "too_close_to_tell": 5}, "mean_difference": -0.25, "mean_absolute_difference_as_percent_of_the_mean_size": 1.4, "mean_absolute_difference_in_changes_between_members_as_percent_of_their_mean_size": 76.9}}}]}